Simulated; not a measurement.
{"formula": "ZnCoF4", "space_group": "P2_1/c", "property": "band gap and magnetic moments under pressure", "method": {"name": "r²SCAN+U (U = 2.3 eV on Co), from cells of slightly less and more volume with the shape and atoms relaxed, at 0 K", "program": "dft", "known_error": "In our tests of r²SCAN on nine mostly stiff crystals without moments, the gap's dE/d ln V was on average 1.0 eV from the measured one and its dE/dP 7 meV per GPa, though a soft crystal's error per GPa can be many times that, and those tests say nothing of a magnet's slopes."}, "notes": ["The remaining notes are on the crystal's structure and ground state.", "In our tests on five chlorides and bromides, the gap in r²SCAN with a U was up to 1.5 eV too narrow. We have tested no fluoride, whose gap may be several eV too narrow.", "r²SCAN+U can choose the wrong magnetic order, or give one to a crystal that really has none."], "structure": {"cell": {"a": 5.661, "b": 4.698, "c": 5.655, "beta": 112.05}, "sites": [["Zn", "2a", 0, 0, 0], ["Co", "2d", 0.5, 0, 0.5], ["F", "4e", 0.1506, 0.197, 0.345], ["F", "4e", 0.3464, 0.6944, 0.6485]], "relaxed_in": "r²SCAN+U (U = 2.3 eV on Co)", "starting_structure": "a calculated one from the Alexandria database"}, "values": {"gap_slope_with_pressure_meV_per_GPa": 12.7, "gap_slope_with_log_volume_eV": -1.46, "least_direct_gap_slope_with_log_volume_eV": -1.46, "log_moment_slope_with_log_volume": 0.03, "hydrostatic_bulk_modulus_GPa": 115}, "ground_state": {"method": "r²SCAN+U", "program": "dft", "energy_above_hull_meV_per_atom": 0, "band_gap_eV": 3.73, "magnetic_order": "antiferromagnetic"}, "notes_on_the_results": {"notes": ["With 2% less and more volume (steps of 0.02 in ln V), and the shape and atoms relaxed, in the same magnetic order, the pressure changes by +2.41 and −2.18 GPa, which is a bulk modulus of 115 GPa. Each 1% of volume changes a by 0.35%, b by 0.41% and c by 0.33%, and the angles too.", "The r²SCAN+U gap changes by +30 meV when squeezed and by −28 meV when stretched, so dE/d ln V is −1.46 eV and dE/dP is 12.7 meV per GPa.", "The gap stays direct, so the least direct gap has nearly the same slope.", "The integral of the spin density's size, which is 0.49 μB per atom, changes by −0.07% when squeezed and by +0.07% when stretched, so d ln m/d ln V is 0.03."]}, "run_times": {"this_property": ["r²SCAN+U relaxation in a fixed cell, 7 runs (24 atoms, 144 k-points, spin-polarised): from 32 s (2 steps) to 92 s (4 steps) on 16 vCPUs (AMD EPYC), summing to 6.3 min.", "r²SCAN+U single point with band energies, 3 runs (24 atoms, 144 k-points, spin-polarised): from 25 s (bands at 43 k-points) to 27 s (bands at 26 k-points) on 16 vCPUs (AMD EPYC), summing to 77 s.", "Together these used 2.0 vCPU-hours."]}}